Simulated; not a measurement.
{"formula": "Fr2PuBr6", "space_group": "Fm-3m", "property": "altermagnetism and spin splitting", "method": {"name": "r²SCAN+U (U = 1 eV on Pu)", "program": "dft", "known_error": "Its classing of a given order agreed with a second analysis for all 137 antiferromagnets in our tests, so it is as sure as the calculated order and structure."}, "notes": ["In the calculated order, spins are opposed in half of the Pu–Pu pairs at 7.98 Å and in all at 11.29 Å. The real crystal's pattern can be another.", "The values leave out spin–orbit coupling.", "The remaining notes are on the crystal's structure and ground state.", "Nearly all the compounds of Fr from which the hull is built are copies of like elements' compounds, so a missing competing phase is likelier than usual.", "The moments on plutonium are the spins alone, without the orbital moment, which opposes the spin and is usually as large or larger. The real moments on plutonium, and their order, may be quite different, or they may vanish. With five 5f electrons plutonium's real moment is about 1 μB at most, and with six it is zero, so a larger spin here doesn't mean a larger real moment.", "r²SCAN+U can choose the wrong magnetic order, or give one to a crystal that really has none."], "caution": "The crystal's structure or ground state is in some doubt; see the notes after the results.", "structure": {"cell": {"a": 11.285}, "sites": [["Fr", "8c", 0.25, 0.25, 0.25], ["Pu", "4a", 0, 0, 0], ["Br", "24e", 0.2449, 0, 0]], "relaxed_in": "r²SCAN+U (U = 1 eV on Pu)", "starting_structure": "a guess, made by putting other elements into another crystal's structure, with its cell estimated from like compounds, by learned potentials and a fit to DFT's volumes"}, "values": {"is_altermagnet": false, "largest_spin_moment_within_a_sphere_μB": 4.03}, "ground_state": {"method": "r²SCAN+U", "program": "dft", "energy_above_hull_meV_per_atom": 0, "magnetic_order": "antiferromagnetic"}, "notes_on_the_results": {"notes": ["It isn't an altermagnet, since a translation takes one spin's atoms to the other's, which makes the two spins' bands the same at every k-point. None of the orders that were searched is one.", "The remaining notes are on the crystal's structure and ground state.", "The spins lie 7.9 Å or more apart and hardly couple, so they would be paramagnetic at all but the lowest temperatures.", "An order of the f orbitals strains the crystal by up to 1.0% and shifts atoms by up to 0.03 Å, which is averaged out in the structure that is given."]}}